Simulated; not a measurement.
{"formula": "Cs7Cd3Br13", "space_group": "I4/mcm", "property": "spin–orbit splittings at the band edges", "method": {"name": "r²SCAN with spin–orbit coupling", "program": "dft", "known_error": "In our tests on 11 semiconductors with no atom heavier than tellurium, r²SCAN's split-off energies were typically 5% under the measured ones (in Carrier and Wei, arXiv:cond-mat/0403409), while its gaps are usually too narrow, and its spin splittings have had only one test against measurement (Sakano et al., arXiv:1205.3005)."}, "notes": ["The bands, and so the gap, were made self-consistent with spin–orbit coupling, with no atom moved.", "The crystal has an inversion, which with time reversal keeps every level twofold, so no band's spins are split.", "Coordinates of k are in the reciprocal axes of the conventional cell.", "The remaining notes are on the crystal's structure and ground state.", "The gap of a halide in r²SCAN+rVV10 is typically 25 to 35% too narrow, by our tests."], "values": {"r²SCAN_gap_without_the_coupling_eV": 3.67, "r²SCAN_gap_with_the_coupling_eV": 3.6, "valence_top_at": "zone-boundary point k = (0.5, 0.5, 0)", "conduction_bottom_at": "Γ", "valence_spin_splitting_meV": 0, "valence_spin_splitting_coefficient_α_eV_Å": 0, "conduction_spin_splitting_meV": 0, "conduction_spin_splitting_coefficient_α_eV_Å": 0}, "structure": {"cell": {"a": 17.774, "c": 11.175}, "sites": [["Cs", "4b", 0, 0.5, 0.25], ["Cs", "8h", 0.2129, 0.7129, 0], ["Cs", "16j", 0.202, 0, 0.25], ["Cd", "4c", 0, 0, 0], ["Cd", "8h", 0.3727, 0.8727, 0], ["Br", "4a", 0, 0, 0.25], ["Br", "16k", 0.0151, 0.6586, 0], ["Br", "16k", 0.1121, 0.8898, 0], ["Br", "16l", 0.1744, 0.6744, 0.2955]], "relaxed_in": "r²SCAN+rVV10", "starting_structure": "a calculated one from the Materials Project"}, "ground_state": {"method": "r²SCAN+rVV10", "program": "dft", "energy_above_hull_meV_per_atom": 9, "magnetic_order": "none"}, "notes_on_the_results": {"notes": ["Without the coupling, neither edge is a threefold level that lies clear of the other bands, so no split-off energy is given."]}, "run_times": {"this_property": ["r²SCAN single point (46 atoms, 2×2×2 k-mesh): 46 s on 4 vCPUs (Intel Xeon).", "r²SCAN single point (46 atoms, 45 k-points): 13 s on 16 vCPUs (AMD EPYC).", "r²SCAN single point with band energies, 2 runs (46 atoms, 2×2×2 k-mesh): 14 s (bands at 3 k-points) and 26 s (bands at 28 k-points) on 16 vCPUs (AMD EPYC).", "r²SCAN+SOC single point with band energies (46 atoms, 2×2×2 k-mesh, with a search for the band edges over many further k-points): 2.0 min on 16 vCPUs (Intel Xeon).", "Together these used 50 vCPU-minutes."]}}